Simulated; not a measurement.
{"formula": "BaPtZnSn2", "space_group": "P4/nmm", "property": "vacancy", "of": {"defect": "Pt vacancy", "charge": 0}, "method": {"name": "r²SCAN supercell, relaxed in a fixed cell", "program": "dft", "known_error": "In 25 pure metals the vacancy's energy was 0.3 eV from the measured one on average and up to 1.1 eV off; no alloy or metallic compound was checked, and of magnetic compounds only two oxides, whose O vacancies were 0.3 and 0.9 eV too high."}, "notes": ["It is in a supercell of 50 atoms that repeats every 10.6 Å.", "In the compound the chemical potential of Pt is at most its element's, and wherever it is lower, the vacancy costs less by as much.", "The values leave out spin–orbit coupling."], "values": {"formation_energy_with_its_atom_put_in_its_element_eV": 2.19, "the_same_with_no_atom_moved_eV": 2.23, "element_as": "fcc Pt (space group Fm-3m)", "change_of_net_moment_muB": 0.0}, "structure": {"origin_choice": 2, "cell": {"a": 4.729, "c": 11.114}, "sites": [["Ba", "2c", 0.25, 0.25, 0.2479], ["Pt", "2c", 0.25, 0.25, 0.6196], ["Zn", "2a", 0.75, 0.25, 0], ["Sn", "2b", 0.75, 0.25, 0.5], ["Sn", "2c", 0.25, 0.25, 0.8629]], "relaxed_in": "r²SCAN", "starting_structure": "a guess, made by putting other elements into another crystal's structure, and relaxing or resizing it with learned potentials"}, "ground_state": {"method": "r²SCAN", "program": "dft", "energy_above_hull_meV_per_atom": 0, "magnetic_order": "none"}, "notes_on_the_results": {"notes": ["Relaxing moves the nearest atoms: 5 Sn by 0.02 Å inwards on average.", "A learned potential (PET-OMat) gave DFT its first guess, and found no other low minimum by pushing the atoms around this vacancy."]}, "run_times": {"this_property": ["The learned potential PET-OMat, relaxations of a supercell with a vacancy (49 atoms, 1 defect position): 46 s on 16 vCPUs (AMD EPYC).", "r²SCAN relaxation in a fixed cell, 2 runs (18 k-points, 4 steps): 69 s (49 atoms) and 70 s (50 atoms) on 16 vCPUs (AMD EPYC).", "r²SCAN single point, 5 runs: from 41 s (49 atoms, 18 k-points) to 4.0 min (49 atoms, 120 k-points) on 16 vCPUs, summing to 7.6 min.", "r²SCAN single point (10 atoms, 90 k-points): 20 s on 4 vCPUs (Intel Xeon).", "Together these used 2.9 vCPU-hours.", "Its runs, timed or not, include those on the perfect crystal, but not any shared ones behind its element's energy."]}}